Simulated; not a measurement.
{"formula": "CaRh2O4", "space_group": "Pnma", "property": "Seebeck coefficient against doping and temperature", "of": {"carriers": "electrons"}, "method": {"name": "Boltzmann equation at a constant relaxation time, on HSE06's bands with spin–orbit coupling, as our own script fitted them to its levels and r²SCAN's", "program": "The DFT code and BoltzTraP2 26.3.1", "known_error": "In our only tests with gaps over 1 eV in r²SCAN, on three oxides and TiCoSb, whose gaps reach 2.2 eV, it fell short of all 14 measured coefficients, typically by a third. Our checks add no k-points between the lines that a note describes, so a value can occasionally be off by several times what they show, above all where many bands cross near an edge, as in a supercell."}, "notes": ["Each mass is that of one parabolic band with as many electrons and the same conductivity or Seebeck coefficient.", "The values without an axis are for grains of all orientations side by side.", "While one sign of carrier conducts, the coefficient depends on how the relaxation time changes with energy, and not on its length. The second set of values has scattering in proportion to the density of states, which in doped crystals missed measurements by more, nearly always falling short, and sometimes had the wrong sign.", "Doping only moves the Fermi level in the static crystal's bands, which is crude at 10²¹ per cm³. Phonon drag and polarons are left out, and whether the crystal can be so doped or so heated isn't calculated.", "The remaining notes are on the crystal's structure and ground state.", "In our tests on compounds of Rh, Ir, Pd, Pt or Au with oxygen or a halogen, the gap in r²SCAN was typically 30 to 50% narrower than HSE06's, which may itself be too wide."], "values": {"net_doping_per_cm3": [1e+18, 1e+19, 1e+20, 1e+21], "seebeck_coefficient_microvolt_per_K": {"300 K": [-503, -307, -131, -74], "600 K": [-628, -431, -247, -131], "900 K": [-727, -530, -337, -178]}, "seebeck_coefficient_with_scattering_by_density_of_states_microvolt_per_K": {"300 K": [-455, -260, -89, 31], "600 K": [-550, -353, -164, -13], "900 K": [-626, -428, -234, -60]}, "seebeck_coefficient_by_axis_microvolt_per_K": {"a": {"300 K": [-502, -306, -128, -63], "600 K": [-620, -423, -238, -120], "900 K": [-717, -519, -327, -169]}, "b": {"300 K": [-503, -307, -133, -91], "600 K": [-640, -443, -261, -154], "900 K": [-749, -551, -359, -200]}, "c": {"300 K": [-504, -308, -134, null], "600 K": [-625, -428, -243, null], "900 K": [-716, -518, -325, null]}}, "conductivity_over_relaxation_time_1e18_per_ohm_m_s": {"300 K": [0.025, 0.25, 2.4, 15], "600 K": [0.019, 0.19, 1.8, 12], "900 K": [0.012, 0.12, 1.2, 9.1]}, "conductivity_over_relaxation_time_by_axis_1e18_per_ohm_m_s": {"a": {"300 K": [0.029, 0.29, 2.8, 16], "600 K": [0.022, 0.22, 2.0, 12], "900 K": [0.013, 0.13, 1.3, 9.4]}, "b": {"300 K": [0.022, 0.22, 2.1, 14], "600 K": [0.018, 0.18, 1.7, 12], "900 K": [0.012, 0.12, 1.2, 9.8]}, "c": {"300 K": [0.024, 0.24, 2.3, 15], "600 K": [0.019, 0.18, 1.7, 11], "900 K": [0.011, 0.11, 1.1, null]}}, "fermi_level_above_the_conduction_band_bottom_eV": {"300 K": [-0.09, -0.02, 0.06, 0.22], "600 K": [-0.24, -0.12, 0.01, 0.17], "900 K": [-0.45, -0.27, -0.09, 0.11]}, "conductivity_mass_in_electron_masses": {"300 K": [1.1, 1.1, 1.2, 1.9], "600 K": [1.5, 1.5, 1.6, 2.4], "900 K": [2.3, 2.3, 2.4, 3.1]}, "seebeck_mass_in_electron_masses": {"300 K": [1.1, 1.1, 1.1, 2.6], "600 K": [1.4, 1.4, 1.5, 2.5], "900 K": [2.0, 2.0, 2.1, 2.6]}, "highest_power_factor_over_relaxation_time_1e10_W_per_m_K2_s": {"300 K": 8.2, "600 K": 20, "900 K": 29}, "doping_at_that_power_factor_per_cm3": {"300 K": 1e+21, "600 K": 1e+21, "900 K": 1e+21}, "seebeck_coefficient_at_that_power_factor_microvolt_per_K": {"300 K": -74, "600 K": -131, "900 K": -178}, "with_a_coefficient_of_at_least_100_microvolt_per_K": {"highest_power_factor_over_relaxation_time_1e10_W_per_m_K2_s": {"300 K": 4.2}, "doping_at_that_power_factor_per_cm3": {"300 K": 1e+20}, "seebeck_coefficient_at_that_power_factor_microvolt_per_K": {"300 K": -134}}, "gap_of_these_bands_eV": 2.76}, "structure": {"cell": {"a": 9.027, "b": 3.116, "c": 10.775}, "sites": [["Ca", "4c", 0.2348, 0.25, 0.161], ["Rh", "4c", 0.0529, 0.25, 0.3838], ["Rh", "4c", 0.0911, 0.25, 0.9019], ["O", "4c", 0.0878, 0.25, 0.5733], ["O", "4c", 0.307, 0.25, 0.8323], ["O", "4c", 0.3818, 0.25, 0.5275], ["O", "4c", 0.4597, 0.25, 0.2888]], "relaxed_in": "r²SCAN", "starting_structure": "a measured one from the Crystallography Open Database"}, "ground_state": {"method": "r²SCAN", "program": "dft", "energy_above_hull_meV_per_atom": 0, "magnetic_order": "none"}, "notes_on_the_results": {"notes": ["The bands are r²SCAN's, corrected by a fit to HSE06's own levels at 38 k-points. Near the edges the fit misses a point that is left out of it by about 4 meV, on average.", "The bands have a gap of 2.76 eV, against a gap of 1.23 eV in r²SCAN with spin–orbit coupling.", "Within 0.3 eV of their bottom, the conduction bands have minima at Γ (one valley) and at the zone-boundary point k = (0, 0.5, 0.5) (one valley, shared by 2 bands, 0.25 eV higher). Here k is in the reciprocal axes of the conventional cell. Valleys with a barrier of under 15 meV between them count as one. Where two bands cross, the interpolation can make the crossing look like a valley.", "The sums count the calculated bands' states within 1.2 eV of the band edges, with BoltzTraP2's limit on the Fermi function's argument (fd._FD_XMAX) set to 60. For the second set, our script finds the mean squared velocity at each energy in bins of 0.005 meV, on up to eight randomly shifted k-meshes.", "BoltzTraP2 interpolated the bands from 214 k-points that symmetry leaves distinct, and misses further points near the edges by about 2 meV. The crystal's lattice planes lie up to 10.8 Å apart, so each k-point near a band edge was put on a line of 12 across the zone, at right angles to those planes. As a check, the sums were repeated with lines of half as many, and with a Fourier series that is smoother from one line to the next, each time with other random shifts. That changes the given tables of Seebeck coefficients and conductivities by 5% or less, with a coefficient's size taken as at least 86 μV/K and at most 500. Any that it changes by over 5%, or doesn't give, is null, as is an axis's coefficient wherever its conductivity is. So is any mass or power factor that rests on one, or itself changes by over 10%, or whose best doping isn't settled.", "The highest power factor is sought among the dopings of 10¹⁷ to 10²¹ per cm³ that give the coefficient the carriers' own sign, and leave the Fermi level within 0.5 eV of the gap. At 300, 600 and 900 K it is still rising at one of those limits. At 300 K its coefficient is under 100 μV/K in size, so the carriers' own conduction of heat would leave a poor thermoelectric."]}, "run_times": {"this_property": ["r²SCAN+SOC single point with band energies, 7 runs (28 atoms, 40 k-points): from 22 s (bands at 4 k-points) to 66 s (bands at 33 k-points) on 16 vCPUs, summing to 4.7 min.", "Gaussian-process model of a hybrid's correction to the bands, 3 runs: 1 to 2 s each on 4 vCPUs (AMD EPYC), summing to 5 s.", "HSE06+SOC single point with band energies, 5 runs (28 atoms, 12 k-points, bands at 6 k-points, light settings): 99 s to 2.8 min each on 32 vCPUs, summing to 11 min.", "r²SCAN+SOC single point with band energies, 3 runs (28 atoms, 40 k-points): from 42 s (bands at 48 k-points) to 2.5 min (bands at 49 k-points) on 16 vCPUs (Intel Xeon), summing to 5.0 min.", "BoltzTraP2, band interpolation and Boltzmann transport, 3 runs (28 atoms, 25 bands): from 26 s (137 irreducible k-points) to 30 s (214 irreducible k-points) on 4 vCPUs (AMD EPYC), summing to 83 s.", "BoltzTraP2, band interpolation and search for valleys (28 atoms, 25 bands, 75 irreducible k-points): 4 s on 4 vCPUs (AMD EPYC).", "Together these used 8.7 vCPU-hours."]}}